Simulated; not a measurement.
{"formula": "SiS2", "space_group": "Pna2_1", "property": "lattice thermal conductivity", "of": {"temperature_K": 600}, "method": {"name": "the phonons' Boltzmann equation with three-phonon, four-phonon and isotope scattering, and wave-like tunnelling between branches, on forces from r²SCAN", "program": "The DFT code, phono3py 4.13 and FourPhonon 1.3, with our own scripts for the force constants", "known_error": "In our test of r²SCAN near 300 K on 44 crystals that are bonded in three dimensions, it lay typically 13% above single crystals' measured values and 50% above polycrystals', and one in ten was off by a factor of 2."}, "notes": ["The conductivity is a mean over directions, for the perfect lattice as it is at 0 K, whether or not that survives to this temperature.", "The force constants were fitted to the forces in 118 randomly displaced supercells, with Born charges found by perturbation theory with r²SCAN.", "The strongest bonds set the cubic forces' share, which says little of a loosely held atom.", "The carriers' medians are weighted by the heat that each mode carries, and that of the free path needn't be the product of the other two. These medians follow whichever modes still carry the heat, so more scattering can raise them.", "Branches are counted from the lowest at each wavevector.", "The phonons' mesh has 693 wavevectors, and a listed mode's share of the heat is that of all its equivalent wavevectors together. The modes nearest Γ also stand for the longer waves that the mesh misses, so their shares, and those of the lowest frequencies, depend on the mesh. The four-phonon rates are sampled at random, so the lifetime and share of a mode that is scattered mostly that way can be far off.", "Tunnelling between branches is in the conductivity, and is left out of the shares of the heat and of the medians.", "An element's sites are numbered in the order in which the structure lists them.", "Wavevectors q are in the reciprocal axes of the conventional cell.", "The remaining notes are on the crystal's structure and ground state.", "The gap in r²SCAN is typically 20 to 30% too narrow, by our tests."], "caution": "The crystal's structure or ground state is in some doubt; see the notes after the results.", "values": {"conductivity_W_per_m_K": 3.3, "conductivity_by_axis_W_per_m_K": {"a": 3.2, "b": 2.6, "c": 3.9}, "isotopically_pure_conductivity_W_per_m_K": 3.3, "conductivity_in_100_nm_grains_W_per_m_K": 2.5, "conductivity_by_axis_within_one_100_nm_grain_W_per_m_K": {"a": 2.6, "b": 2.0, "c": 2.9}, "frequency_below_which_heat_is_carried_in_100_nm_grains_cm-1": {"50%": 71, "90%": 231}, "percent_of_heat_by_the_lowest_three_branches_in_100_nm_grains": 60, "lattice_thermal_diffusivity_mm2_per_s": 1.8, "isochoric_heat_capacity_MJ_per_m3_K": 1.77, "heat_carriers": {"median_free_path_nm": 21, "median_speed_km_per_s": 2.8, "median_lifetime_ps": 6.6, "percent_of_heat_capacity_that_carries_half_the_heat": 1.2}, "frequency_below_which_heat_is_carried_cm-1": {"50%": 60, "90%": 212}, "percent_of_heat_by_frequency_cm-1": {"0 to 50": 40, "50 to 100": 32, "100 to 150": 11, "150 to 200": 5, "200 to 250": 6, "250 to 300": 1, "over 300": 4}, "percent_of_heat_by_branch": {"1": 24, "2": 23, "3": 22, "4": 2, "5": 3, "6": 2, "7 to 36": 24}, "modes_that_carry_the_most_heat": [{"branch": 3, "at": "q = (0, 1/7, 1/11)", "equivalent_wavevectors": 4, "frequency_cm-1": 44, "speed_km_per_s": 5.5, "lifetime_ps": 16, "percent_of_heat": 2.2}, {"branch": 3, "at": "q = (0, 0, 1/11)", "equivalent_wavevectors": 2, "frequency_cm-1": 33, "speed_km_per_s": 6.1, "lifetime_ps": 24, "percent_of_heat": 2.1}, {"branch": 1, "at": "q = (1/9, 1/7, 1/11)", "equivalent_wavevectors": 8, "frequency_cm-1": 25, "speed_km_per_s": 3.0, "lifetime_ps": 27, "percent_of_heat": 2.1}, {"branch": 2, "at": "q = (0, 0, 1/11)", "equivalent_wavevectors": 2, "frequency_cm-1": 20, "speed_km_per_s": 3.8, "lifetime_ps": 62, "percent_of_heat": 2.0}, {"branch": 2, "at": "q = (1/9, 1/7, 1/11)", "equivalent_wavevectors": 8, "frequency_cm-1": 39, "speed_km_per_s": 3.9, "lifetime_ps": 14, "percent_of_heat": 1.8}, {"branch": 3, "at": "q = (1/9, 1/7, 1/11)", "equivalent_wavevectors": 8, "frequency_cm-1": 53, "speed_km_per_s": 4.8, "lifetime_ps": 9.0, "percent_of_heat": 1.8}, {"branch": 3, "at": "q = (1/9, 0, 1/11)", "equivalent_wavevectors": 4, "frequency_cm-1": 39, "speed_km_per_s": 4.7, "lifetime_ps": 17, "percent_of_heat": 1.7}, {"branch": 3, "at": "q = (0, 1/7, 0)", "equivalent_wavevectors": 2, "frequency_cm-1": 24, "speed_km_per_s": 3.9, "lifetime_ps": 37, "percent_of_heat": 1.6}], "heat_capacity_weighted_anharmonic_linewidth_percent_of_frequency": 2.1, "cubic_forces_at_classical_thermal_displacements_percent_of_harmonic": 22, "four_phonon_percent_of_heat_carrying_phonons_scattering": 22, "tunnelling_percent_of_conductivity": 7}, "structure": {"cell": {"a": 5.886, "b": 7.792, "c": 5.796}, "sites": [["Si", "4a", 0.0685, 0.1247, 0], ["S", "4a", 0.0473, 0.1152, 0.3699], ["S", "4a", 0.0858, 0.6432, 0.385]], "relaxed_in": "r²SCAN", "starting_structure": "a calculated one from the Open Quantum Materials Database"}, "ground_state": {"method": "r²SCAN", "program": "dft", "energy_above_hull_meV_per_atom": 49, "magnetic_order": "none"}, "notes_on_the_results": {"notes": ["The conductivity would be 34% higher without four-phonon scattering, and unchanged in the relaxation-time approximation.", "Our own correction for the longest sound waves, which phono3py's mesh samples poorly, gives 11% of the conductivity.", "The grains' walls are taken to scatter every phonon. The conductivity in grains includes 0.23 W/(m K) of tunnelling, which was calculated again with the walls' scattering added to the modes' widths. The values by axis within one grain include tunnelling.", "Tunnelling isn't calculated again for the mean values without four-phonon scattering and with one isotope of each element, but is held at 0.22 W/(m K).", "By the fitted force constants, the lowest optical mode at Γ is 95 cm⁻¹, with 91% of its kinetic energy on S (51% on S2 and 40% on S1); and the lowest mode of the waves that double the cell, at q = (1/2, 1/2, 0), is 55 cm⁻¹, with 79% of its kinetic energy on S (54% on S1 and 25% on S2) and 21% on Si. A mode can be low because its atoms are heavy, so these shares needn't show which atom is held most loosely.", "A separate calculation of its harmonic spectrum, by frozen waves, found no imaginary mode at its own wavevectors.", "The remaining notes are on the crystal's structure and ground state.", "The crystal lies 49 meV per atom above another structure of this formula, one built by analogy with a form of GeS₂, in space group P2_1/c, whose strongest bonds, judged by their lengths, form layers.", "Another structure of this formula, a measured one (COD 1010272) in space group Ibam, whose strongest bonds, judged by their lengths, form chains, lies 48 meV per atom below the crystal."]}, "run_times": {"this_property": ["Drawing of randomly displaced supercells: 2 s on 4 vCPUs (AMD EPYC).", "r²SCAN single point, 108 runs: from 4 s (48 atoms, 6 k-points) to 17 s (60 atoms, 4 k-points) on 16 vCPUs, summing to 12 min.", "r²SCAN single point, 14 runs (36 atoms): from 14 s (2×2×2 k-mesh) to 25 s (9 k-points) on 4 vCPUs (Intel Xeon), summing to 4.0 min.", "r²SCAN DFPT permittivity and Born charges with their ground state (12 atoms, 36 k-points, further k-points of its own for the field's response): 12 s on 16 vCPUs (Intel Xeon).", "phono3py and FourPhonon, phonon Boltzmann transport with three-phonon scattering and randomly sampled four-phonon processes, after a fit of force constants to given forces (12 atoms, 693 three-phonon q-points): 3.3 min on 16 vCPUs (AMD EPYC).", "Together these used 4.4 vCPU-hours."]}}